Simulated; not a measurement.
{"compound": "Co(C14H20Si2)", "formula": "C14H20CoSi2", "g_per_mol": 303.4, "ligands_with_charges_guessed_from_their_bond_lengths": {"C14H20Si2": "C[Si](C)(c1ccc[cH-]1)[Si](C)(C)[c-]1cccc1, bound by 10 C"}, "crystal": "The start is a measured structure (at 99 K, Braunschweig et al., 2008, doi:10.1021/om8003724; COD 4071771). As it's used here, it's in P2_1 and is made of molecules, with 2 C14H20CoSi2 in a primitive cell.", "method": "Plane-wave PAW DFT in VASP 6.6.1, at 520 eV, without spin–orbit coupling. rev-vdW-DF2 relaxed the crystal, with its cell and in its starting symmetry unless a mode at Γ proved clearly unstable, and the free molecule. r²SCAN-D4, r²SCAN+rVV10 and, in all but the dearest crystals, PBE0-D4 are single points on those structures. The compound is taken to stay this crystal and to evaporate whole: melting, other crystal forms, the loss of a ligand and decomposition weren't calculated, so a value doesn't show that it can be sublimed. Each molecule is in a cube that keeps it over 9 Å from its images, with a dipole correction. The crystal's k-mesh is 2×2×2 for its energies, in a primitive cell of 8.2×8.5×10.2 Å. PBE0's exact exchange is cut off at 7 Å in both phases. No larger or smaller molecule was tried in the vapour. Its vibrations weren't calculated, so it has no vapour pressure, and the crystal's stability is untested.", "known_errors": ["In a check against measurements, rev-vdW-DF2 met our marks for enthalpies and temperatures, but missed our mark for changes between like compounds. They're mostly halides, carbonyls, cyclopentadienyls and β-diketonates, with no amide or alkoxide. Some vibrations, single points and gases' shapes were redone after its first scores.", "On 69 measured crystals the enthalpy's mean error was 13% in rev-vdW-DF2, 13% in r²SCAN-D4, 19% in r²SCAN+rVV10 and 11% in PBE0-D4, with biases of +8%, +3%, +17% and +3%. Part of that is the measurements', as two of one compound differ by 13% on average, in the 39 that have several. In rev-vdW-DF2 the change between 92 like pairs was off by 14 kJ/mol (81% of its mean size), with the right sign in 40 of the 53 changes of 10 kJ/mol or more.", "On 29, the kelvins at which a measured pressure is reached were off by 8%, 12%, 8% and 12%, in that order of methods, and the pressures by a mean 1.0, 1.6, 1.0 and 1.7 powers of ten. For the 16 metal-organics, hypothetical packings included, log10 of the calculated pressure over the measured one averaged +1.2, +1.9, +0.1 and +2.4, and 9 M(acac)3's entropies of sublimation were 12 to 20% too high, which r²SCAN+rVV10's high enthalpies offset.", "Hypothetical packings were off by 24% in 25 enthalpies and 15% in 6 temperatures, in rev-vdW-DF2. The worst temperature, ZrBr4's, was off by -44%.", "A second DFT program, our DFT code, repeated 44 early crystals' static energies on the same structures. It differed by a mean 1.5% in r²SCAN+rVV10, but was always lower in rev-vdW-DF2: by 4 to 7% for compounds with carbon, and by up to 18% for halides.", "In small crystals, 680 eV (six tested) or finer grids (five) moved the static energies by 0.6% at most. Another 3 Å on the least vacuum and the mesh's least repeat (eleven) moved them by up to 0.3%, or 2% in SbI3. A larger cell for the vibrations moved six crystals' entropies by up to 1.6%, and their lowest optical modes by up to 7%, but in 39 whose first cell had forces of over 0.04 eV/Å it moved the entropy by up to 6%, and in 17 of those a low mode by 10 to 58%. ", "For a random 30 early molecules of over 35 atoms, a longer search of the gas's shapes, from another seed, gained at most 0.6 kJ/mol (0.3% of the static energy). "], "spin": {"net_unpaired_electrons": "1", "about": "The lowest that was found in r²SCAN, for the molecule in its starting shape. It's held in both phases, with the crystal's molecules parallel.", "others_in_kJ_per_mol_above_it": {"3": 118, "5": 529}}, "sublimation": [{"change": "Co(C14H20Si2), crystal → Co(C14H20Si2), gas", "static_energy_kJ_per_mol": {"rev-vdW-DF2": 113.2, "r²SCAN-D4": 102.3, "r²SCAN+rVV10": 115.7, "PBE0-D4": 101.5, "range": "14.2 kJ/mol, 13% of their mean size"}, "enthalpy_at_298_K_kJ_per_mol_guessed_as_2RT_less": {"rev-vdW-DF2": 108.3, "r²SCAN-D4": 97.4, "r²SCAN+rVV10": 110.8, "PBE0-D4": 96.5, "range": "14.3 kJ/mol, 14% of their mean size"}}], "parts_of_the_first_static_energy_kJ_per_mol": {"parting_the_rigid_molecules_in_rev-vdW-DF2": 114.8, "their_relaxing_in_the_gas_in_rev-vdW-DF2": -1.5, "the_D4_term_of_r²SCAN-D4": 67.1, "the_D4_term_of_PBE0-D4": 109.1}, "in_rev-vdW-DF2": {"mean_bonds_Å": {"measured": {"Co–C": 2.1}, "relaxed_crystal": {"Co–C": 2.086}, "gas": {"Co–C": 2.09}}, "crystal": {"density_g_per_cm3": 1.409, "short_contacts_between_molecules_Å": {"C···H": 2.58, "H···H": 2.32, "Si···H": 3.45, "Co···C": 4.31}, "space_group": "P2_1", "hall_symbol": "P 2yb", "cell_Å_and_degrees": [8.207, 10.221, 8.528, 90.0, 90.155, 90.0], "fractional_sites": "Co 0.2094 0.6425 0.0925; Si 0.4053 0.5650 0.7567; Si 0.1951 0.7215 0.7067; C 0.6150 0.6257 0.7038; C 0.3617 0.4051 0.6531; C 0.0380 0.6489 0.5698; C 0.2688 0.8821 0.6247; C 0.3922 0.5793 0.2454; C 0.2801 0.4765 0.2172; C 0.0840 0.8071 0.1726; C 0.9727 0.7034 0.1447; C 0.4581 0.6185 0.0954; C 0.2779 0.4523 0.0503; C 0.1681 0.8326 0.0268; C 0.9886 0.6662 0.9821; C 0.3963 0.5341 0.9736; C 0.1015 0.7516 0.9040; H 0.6482 0.7128 0.7732; H 0.6230 0.6527 0.5788; H 0.7071 0.5493 0.7262; H 0.4514 0.3305 0.6891; H 0.3693 0.4160 0.5249; H 0.2393 0.3682 0.6821; H 0.0933 0.6278 0.4548; H 0.9891 0.5563 0.6164; H 0.9344 0.7160 0.5512; H 0.1654 0.9502 0.6098; H 0.3269 0.8688 0.5093; H 0.3590 0.9288 0.7025; H 0.4216 0.6232 0.3584; H 0.2050 0.4262 0.3034; H 0.1066 0.8553 0.2845; H 0.8927 0.6572 0.2301; H 0.5444 0.6984 0.0780; H 0.1988 0.3814 0.9925; H 0.2660 0.9040 0.0120; H 0.9220 0.5862 0.9269"}, "gas": {"Co(C14H20Si2)": {"search": "The learned potential OrbMol-v2 relaxed 24 shaken starts, with any groups turned, and no other isomer tried. DFT relaxed the shape that it has in the crystal's start, and the potential's lowest. They ended within 0.3 kJ/mol.", "ligand_atoms_at_bonding_distance": "Co has 10 C", "dipole_D_in_r²SCAN": 0.25, "structure_Å": "Co 0.187 -0.033 1.397; Si 0.928 -0.182 -1.900; Si -1.393 0.264 -1.579; C 1.795 1.225 -2.815; C 1.212 -1.814 -2.809; C -2.478 -1.104 -2.299; C -1.895 1.935 -2.305; C 2.150 0.311 2.052; C 1.884 -1.078 2.055; C -1.272 0.969 2.525; C -1.539 -0.419 2.528; C 1.938 0.789 0.706; C 1.508 -1.448 0.711; C -1.260 1.404 1.148; C -1.690 -0.833 1.152; C 1.627 -0.313 -0.166; C -1.611 0.310 0.281; H 1.669 2.185 -2.290; H 1.384 1.348 -3.830; H 2.876 1.028 -2.905; H 2.288 -2.032 -2.899; H 0.783 -1.780 -3.823; H 0.739 -2.657 -2.280; H -2.349 -1.177 -3.391; H -2.225 -2.087 -1.871; H -3.544 -0.910 -2.094; H -2.956 2.150 -2.100; H -1.747 1.951 -3.397; H -1.295 2.755 -1.881; H 2.436 0.918 2.908; H 1.924 -1.744 2.913; H -1.082 1.595 3.394; H -1.594 -1.067 3.399; H 2.043 1.828 0.396; H 1.220 -2.454 0.404; H -1.056 2.425 0.824; H -1.879 -1.857 0.832"}}}, "run_times": ["r²SCAN single point on a molecule, to choose its spin, in VASP, 3 runs (37 atoms): 123 to 457 s each on 16 vCPUs (AMD EPYC).", "rev-vdW-DF2 relaxation of a crystal and its cell in VASP (74 atoms): 926 s on 16 vCPUs (AMD EPYC).", "single points on a crystal, up to r²SCAN+rVV10, in VASP (74 atoms): 330 s on 16 vCPUs (Intel Xeon).", "single points on a crystal, up to PBE0, in VASP (74 atoms): 2,832 s on 16 vCPUs (AMD EPYC).", "rev-vdW-DF2 single point on a molecule in its crystal's shape, in VASP (37 atoms): 196 s on 16 vCPUs (AMD EPYC).", "a search of a molecule's shapes, with the learned potential OrbMol-v2 (37 atoms): 145 s on 8 vCPUs (AMD EPYC).", "rev-vdW-DF2 relaxation of a molecule in VASP, 2 runs (37 atoms): 1,258 to 1,888 s each on 16 vCPUs (AMD EPYC).", "single points on a molecule, up to r²SCAN+rVV10, in VASP (37 atoms): 446 s on 16 vCPUs (AMD EPYC).", "single points on a molecule, up to PBE0, in VASP (37 atoms): 316 s on 16 vCPUs (AMD EPYC)."]}